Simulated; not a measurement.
{"formula": "LaInS3", "space_group": "Pnma", "property": "Seebeck coefficient against doping and temperature", "of": {"carriers": "holes"}, "method": {"name": "Boltzmann equation at a constant relaxation time, on r²SCAN's bands with spin–orbit coupling", "program": "The DFT code and BoltzTraP2 26.3.1", "known_error": "In our only tests with gaps over 1 eV in r²SCAN, on three oxides and TiCoSb, whose gaps reach 2.2 eV, it fell short of all 14 measured coefficients, typically by a third. Our checks add no k-points between the lines that a note describes, so a value can occasionally be off by several times what they show, above all where many bands cross near an edge, as in a supercell."}, "notes": ["Each mass is that of one parabolic band with as many holes and the same conductivity or Seebeck coefficient.", "While one sign of carrier conducts, the coefficient depends on how the relaxation time changes with energy, and not on its length. The second set of values has scattering in proportion to the density of states, which in doped crystals missed measurements by more, nearly always falling short, and sometimes had the wrong sign.", "The highest power factor is sought among the dopings of 10¹⁷ to 10²¹ per cm³ that give the coefficient the carriers' own sign, and leave the Fermi level within 0.5 eV of the gap.", "Doping only moves the Fermi level in the static crystal's bands, which is crude at 10²¹ per cm³. Phonon drag and polarons are left out, and whether the crystal can be so doped or so heated isn't calculated.", "The remaining notes are on the crystal's structure and ground state.", "The gap in r²SCAN is typically 20 to 30% too narrow, by our tests."], "caution": "Some of these results are doubtful; see the notes after them.", "structure": {"cell": {"a": 8.061, "b": 4.034, "c": 13.656}, "sites": [["La", "4c", 0.0942, 0.25, 0.1692], ["In", "4c", 0.3387, 0.25, 0.9414], ["S", "4c", 0.1824, 0.25, 0.783], ["S", "4c", 0.3491, 0.25, 0.5118], ["S", "4c", 0.4756, 0.25, 0.1151]], "relaxed_in": "r²SCAN", "starting_structure": "a calculated one from the Open Quantum Materials Database"}, "values": {"net_doping_per_cm3": [1e+18, 1e+19, 1e+20, 1e+21], "seebeck_coefficient_microvolt_per_K": {"300 K": [639, 441, 247, 79], "600 K": [712, 514, 317, 126], "900 K": [729, 548, 350, 152]}, "seebeck_coefficient_with_scattering_by_density_of_states_microvolt_per_K": {"300 K": [599, 401, 209, 60], "600 K": [684, 486, 289, 110], "900 K": [660, 527, 330, 140]}, "seebeck_coefficient_by_axis_microvolt_per_K": {"a": {"300 K": [644, 446, 252, 87], "600 K": [722, 524, 326, 136], "900 K": [745, 554, 356, 156]}, "b": {"300 K": [635, 437, 242, 70], "600 K": [702, 504, 306, 112], "900 K": [714, 537, 339, 142]}, "c": {"300 K": [657, 459, 265, 139], "600 K": [781, 583, 387, 200], "900 K": [740, 631, 434, 235]}}, "conductivity_over_relaxation_time_1e18_per_ohm_m_s": {"300 K": [0.022, 0.22, 2.1, 19], "600 K": [0.019, 0.19, 1.9, 17], "900 K": [0.017, 0.17, 1.7, 15]}, "conductivity_over_relaxation_time_by_axis_1e18_per_ohm_m_s": {"a": {"300 K": [0.027, 0.27, 2.6, 25], "600 K": [0.025, 0.25, 2.5, 24], "900 K": [0.023, 0.23, 2.3, 21]}, "b": {"300 K": [0.038, 0.38, 3.7, 31], "600 K": [0.031, 0.31, 3.1, 26], "900 K": [0.026, 0.26, 2.6, 22]}, "c": {"300 K": [0.001, 0.01, 0.1, 1.1], "600 K": [0.0013, 0.013, 0.13, 1.6], "900 K": [0.0017, 0.016, 0.16, 1.9]}}, "undoped_seebeck_coefficient_microvolt_per_K": {"600 K": -411, "900 K": -282}, "undoped_seebeck_coefficient_with_scattering_by_density_of_states_microvolt_per_K": {"600 K": -968, "900 K": -650}, "undoped_seebeck_coefficient_by_axis_microvolt_per_K": {"a": {"600 K": 74, "900 K": 111}, "b": {"600 K": -481, "900 K": -374}, "c": {"600 K": -1092, "900 K": -697}}, "undoped_conductivity_over_relaxation_time_1e18_per_ohm_m_s": {"600 K": 2.8e-05, "900 K": 0.0035}, "undoped_conductivity_over_relaxation_time_by_axis_1e18_per_ohm_m_s": {"a": {"600 K": 2.4e-05, "900 K": 0.0028}, "b": {"600 K": 5e-05, "900 K": 0.0062}, "c": {"600 K": 1.2e-05, "900 K": 0.0013}}, "undoped_carriers_of_each_sign_per_cm3": {"600 K": 480000000000000.0, "900 K": 6.5e+16}, "fermi_level_below_the_valence_band_top_eV": {"300 K": [-0.13, -0.07, -0.01, 0.1], "600 K": [-0.32, -0.2, -0.07, 0.08], "900 K": [-0.52, -0.34, -0.16, 0.06]}, "conductivity_mass_in_electron_masses": {"300 K": [1.3, 1.3, 1.3, 1.5], "600 K": [1.5, 1.5, 1.5, 1.7], "900 K": [1.7, 1.7, 1.7, 1.9]}, "seebeck_mass_in_electron_masses": {"300 K": [3.1, 3.1, 3.1, 2.7], "600 K": [2.7, 2.7, 2.7, 2.4], "900 K": [2.4, 2.4, 2.3, 2.1]}, "highest_power_factor_over_relaxation_time_1e10_W_per_m_K2_s": {"300 K": 16, "600 K": 30, "900 K": 37}, "doping_at_that_power_factor_per_cm3": {"300 K": 3e+20, "600 K": 5e+20, "900 K": 7e+20}, "seebeck_coefficient_at_that_power_factor_microvolt_per_K": {"300 K": 154, "600 K": 175, "900 K": 185}, "gap_of_these_bands_eV": 1.34}, "ground_state": {"method": "r²SCAN", "program": "dft", "energy_above_hull_meV_per_atom": 20, "magnetic_order": "none"}, "notes_on_the_results": {"notes": ["The undoped crystal's own electrons and holes change the coefficient by 10 μV/K or more up to 10¹⁸ per cm³ at 900 K, and the second set's often at heavier doping and lower temperature too. Those values hang on the gap, and on giving electrons and holes the same relaxation time. r²SCAN usually makes a gap too narrow. HSE06 gives these bands a gap of 1.79 eV.", "The bands have a gap of 1.34 eV, against a gap of 1.34 eV without spin–orbit coupling. r²SCAN puts empty f bands too low and filled ones too high, so these results would be unreliable if the narrow f bands of La lay near a band edge, which this calculation doesn't tell.", "The sums count the calculated bands' states within 1.2 eV of the band edges, with BoltzTraP2's limit on the Fermi function's argument (fd._FD_XMAX) set to 60. For the second set, our script finds the mean squared velocity at each energy in bins of 0.005 meV, on up to eight randomly shifted k-meshes.", "BoltzTraP2 interpolated the bands from 756 k-points that symmetry leaves distinct, and misses further points near the edges by about 1 meV. The crystal's lattice planes lie up to 13.7 Å apart, so each k-point near a band edge was put on a line of 16 across the zone, at right angles to those planes. As a check, the sums were repeated with lines of half as many, and with a Fourier series that is smoother from one line to the next, each time with other random shifts. That changes the given tables of Seebeck coefficients and conductivities by 4% or less, with a coefficient's size taken as at least 86 μV/K and at most 500.", "The undoped values hang on the gap, and the coefficient above all on the assumption that electrons and holes have the same relaxation time. At 600 and 900 K they hold only for a perfect crystal, since a real one's defects can outnumber so few carriers. At 300 K so few carriers cross the gap that they aren't given.", "The values without an axis are for grains of all orientations side by side. It can conduct under 5% as well along c as it does at best, so the coefficient there is of little use, and a few carriers of the other sign can set it."]}, "run_times": {"this_property": ["r²SCAN+SOC single point with band energies, 3 runs (20 atoms, 24 k-points): from 36 s (bands at 24 k-points) to 96 s (bands at 136 k-points) on 16 vCPUs (AMD EPYC), summing to 3.1 min.", "r²SCAN+SOC single point with band energies, 3 runs (20 atoms, 24 k-points): from 2.1 min (bands at 176 k-points) to 6.7 min (bands at 177 k-points) on 16 vCPUs (Intel Xeon), summing to 14 min.", "BoltzTraP2, band interpolation and Boltzmann transport, 3 runs (20 atoms, 16 bands): from 13 s (398 irreducible k-points) to 25 s (756 irreducible k-points) on 4 vCPUs (AMD EPYC), summing to 57 s.", "Together these used 4.6 vCPU-hours."]}}